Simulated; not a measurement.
{"formula": "Li2Te2O5", "space_group": "Pccn", "property": "spin–orbit splittings at the band edges", "method": {"name": "r²SCAN with spin–orbit coupling", "program": "dft", "known_error": "In our tests on 11 semiconductors with no atom heavier than tellurium, r²SCAN's split-off energies were typically 5% under the measured ones (in Carrier and Wei, arXiv:cond-mat/0403409), while its gaps are usually too narrow, and its spin splittings have had only one test against measurement (Sakano et al., arXiv:1205.3005)."}, "notes": ["The bands, and so the gap, were made self-consistent with spin–orbit coupling, with no atom moved.", "The crystal has an inversion, which with time reversal keeps every level twofold, so no band's spins are split.", "Coordinates of k are in the reciprocal axes of the conventional cell.", "The remaining notes are on the crystal's structure and ground state.", "The gap in r²SCAN is typically 20 to 30% too narrow, by our tests."], "values": {"r²SCAN_gap_without_the_coupling_eV": 3.41, "r²SCAN_gap_with_the_coupling_eV": 3.4, "valence_top_at": "near k = (0.5, 0.17, 0)", "conduction_bottom_at": "near k = (0.25, 0, 0)", "valence_spin_splitting_meV": 0, "valence_spin_splitting_coefficient_α_eV_Å": 0, "conduction_spin_splitting_meV": 0, "conduction_spin_splitting_coefficient_α_eV_Å": 0}, "structure": {"cell": {"a": 8.33, "b": 24.13, "c": 5.164}, "sites": [["Li", "8e", 0.1531, 0.0814, 0.1385], ["Li", "8e", 0.1615, 0.1682, 0.8231], ["Te", "8e", 0.0596, 0.6945, 0.1688], ["Te", "8e", 0.069, 0.5563, 0.8569], ["O", "8e", 0.006, 0.5341, 0.1946], ["O", "8e", 0.0321, 0.2217, 0.6369], ["O", "8e", 0.1204, 0.1607, 0.1929], ["O", "8e", 0.1269, 0.0824, 0.7637], ["O", "8e", 0.1436, 0.6284, 0.9932]], "relaxed_in": "r²SCAN", "starting_structure": "a measured one from the Crystallography Open Database"}, "ground_state": {"method": "r²SCAN", "program": "dft", "energy_above_hull_meV_per_atom": 0, "magnetic_order": "none"}, "notes_on_the_results": {"notes": ["Without the coupling, neither edge is a threefold level that lies clear of the other bands, so no split-off energy is given."]}, "run_times": {"this_property": ["r²SCAN+SOC single point with band energies (72 atoms, 15 k-points, with a search for the band edges over many further k-points): 1.7 min on 16 vCPUs (Intel Xeon)."]}}